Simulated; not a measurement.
{"formula": "Sc3RuC3", "space_group": "Cmcm", "property": "orbital make-up of the electronic states", "method": {"name": "r²SCAN, with Löwdin's projections of the states", "program": "our DFT code", "known_error": "In our tests on 61 crystals, our DFT code and VASP agreed within 0.05 eV on a centre and 1 point on a share nine times in ten, but another choice of orbitals often changes a share by 10 to 60% of itself, and typically moves a centre by 0.1 eV, or by 0.3 for an early metal's d and 0.7 for a metal's p."}, "notes": ["Our DFT code projects the states on free atoms' orbitals, made orthogonal by Löwdin's method, and our own script averages over energy, so counts and shares are approximate.", "A shell's centre is the mean energy of the middle 80% of its filled states, over all its element's atoms, and its marks are the means around their 10% and 90% points. Its count includes its share of the bonds, so a formally empty shell has one too.", "Energies are from the Fermi level, and states are counted down to −12 eV, or −17 for Sc 3d and C 2p. A shell may have gaps between its marks, so its centre is a mean and needn't be a level. Weight in a distant band can pull a mark far out, and the centre too.", "Densities of states are of both spins, and are converged to about 5%, except beside narrow peaks and in dips. Those at the Fermi level are averaged over about 0.1 eV, so beside a steep edge they take in its tail.", "The rest of the states lies in shells that aren't named, such as most elements' outer s, or in no orbital, as between the atoms. Most metals' empty p shells aren't projected on, so their neighbours' counts and shares take in part of that weight.", "The d shell of Sc is wide enough to take in part of the neighbours' states, so its weight in the filled states and at the Fermi level can be too high."], "caution": "The crystal's structure or ground state is in some doubt; see the notes after the results.", "values": {"filled_shells": {"Sc 3d": {"electrons_per_atom": 1.8, "centre_eV": null, "lower_mark_eV": null, "upper_mark_eV": -0.3}, "Ru 4d": {"electrons_per_atom": 6.9, "centre_eV": -3.84, "lower_mark_eV": null, "upper_mark_eV": -1.2}, "C 2p": {"electrons_per_atom": 3.3, "centre_eV": -3.08, "lower_mark_eV": -5.1, "upper_mark_eV": -1.2}}, "states_at_the_fermi_level_per_eV_per_atom": 0.64, "mean_states_per_eV_per_atom_in_ranges_from_the_fermi_level": {"−1.5 to 0 eV": 0.35, "−0.3 to 0 eV": 0.51, "0 to 0.3 eV": 0.5, "0 to 1.5 eV": 0.47}, "shares_at_the_fermi_level_percent": {"Sc 3d": 44, "Ru 4d": 26, "C 2p": 23, "the rest": 7}, "states_at_the_fermi_level_per_eV_per_atom_of_its_element": {"Sc 3d": 0.66, "Ru 4d": 1.18, "C 2p": 0.34}}, "structure": {"cell": {"a": 8.294, "b": 9.758, "c": 4.695}, "sites": [["Sc", "4c", 0, 0.1079, 0.25], ["Sc", "8g", 0.2221, 0.3808, 0.25], ["Ru", "4c", 0, 0.6871, 0.25], ["C", "4c", 0, 0.8814, 0.25], ["C", "8g", 0.2169, 0.6212, 0.25]], "relaxed_in": "r²SCAN", "starting_structure": "a calculated one from the Alexandria database"}, "ground_state": {"method": "r²SCAN", "program": "our DFT code", "energy_above_hull_meV_per_atom": 71, "magnetic_order": "ferromagnetic", "kind_of_order_is_decided_in_this_method": false}, "notes_on_the_results": {"notes": ["Part of Sc 3d lies far down, among the s bands, which pull its lower mark down to −8.1 eV, and can pull its centre too, which comes out at −2.58 eV, so neither is given as a value.", "Part of Ru 4d lies far down, among the s bands, which pull its lower mark down to −7.3 eV, so that isn't given as a value.", "Within 1.5 eV of the Fermi level the density of states, per eV and atom and averaged over about 0.1 eV, is highest (0.64) at the Fermi level. Within 1.5 eV of the Fermi level it is lowest (0.14) at −1.10 eV.", "The remaining notes are on the crystal's structure and ground state.", "The magnetic order is undecided, since the lowest states are too close to rank with confidence. DFT often gives a metal weak moments that the real one lacks, so this one's may not be real."]}, "run_times": {"this_property": ["Our DFT code, r²SCAN single point with density of states, 2 runs (14 atoms, 1,694-point k-mesh for the density of states, spin-polarised): 64 s (288 k-points) and 2.5 min (972 k-points) on 16 vCPUs."]}}